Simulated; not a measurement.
{"formula": "Y4Co4In", "space_group": "C2/m", "property": "plasma frequency and Fermi velocity", "method": {"name": "r²SCAN", "program": "The DFT code and BoltzTraP2 26.3.1", "known_error": "In our tests on 28 metals, its plasma frequencies missed the measured ones by 13% in the median and were mostly too high, most of all in the magnets Fe and FeSn, at 1.7 and 2.6 times the measured."}, "notes": ["BoltzTraP2 interpolated the bands from 1131 irreducible k-points. The sums over the Fermi surface are at 300 K, without spin–orbit coupling. The plasma frequency is Drude's, unscreened. All electrons are taken to have one mean free path λ, which isn't calculated. Correlations that make electrons heavier are left out.", "These are the figures of the magnetic order that is given, and can change much with that order.", "The remaining notes are on the crystal's structure and ground state.", "r²SCAN puts the magnetic metals Cr, Fe and Co too low in energy beside many of their compounds, so one that has been made can seem unstable, most of all where that element is among its competing phases.", "r²SCAN can give a metal moments that are too large, or that the real one lacks, and can choose the wrong order."], "values": {"plasma_frequency_eV": 1.77, "rms_fermi_velocity_1e5_m_per_s": 2.12, "resistivity_times_mean_free_path_1e-16_ohm_m2": 36.2, "lowest_plasma_frequency_eV": 1.25, "highest_plasma_frequency_eV": 2.26, "resistivity_times_mean_free_path_along_best_axis_1e-16_ohm_m2": 24.8, "resistivity_times_mean_free_path_along_worst_axis_1e-16_ohm_m2": 61.9}, "structure": {"cell": {"a": 10.14, "b": 4.276, "c": 9.121, "beta": 111.47}, "sites": [["Y", "4i", 0.1096, 0, 0.3876], ["Y", "4i", 0.2463, 0, 0.8378], ["Co", "4i", 0.4137, 0, 0.3831], ["Co", "4i", 0.4605, 0, 0.1628], ["In", "2a", 0, 0, 0]], "relaxed_in": "r²SCAN", "starting_structure": "a guess, made by putting other elements into another crystal's structure, and relaxing or resizing it with learned potentials"}, "ground_state": {"method": "r²SCAN", "program": "dft", "energy_above_hull_meV_per_atom": 91, "magnetic_order": "antiferromagnetic"}, "notes_on_the_results": {"notes": ["The plasma frequency is 2.26 eV along b, 1.64 at 17° from a and 1.25 at 17° from the normal to the ab plane, with a root mean square of 1.77. On their own k-mesh, these sums have 0.54 states per eV and atom at the Fermi level.", "The resistivity times λ is 24.8 × 10⁻¹⁶ Ω m² along b, 37.9 at 10° from a and 61.9 at 10° from the normal to the ab plane, with a harmonic mean of 36.2."]}, "run_times": {"this_property": ["r²SCAN single point with band energies, 10 runs (18 atoms, 240 k-points, spin-polarised): from 51 s (bands at 65 k-points) to 2.1 min (bands at 320 k-points) on 16 vCPUs (AMD EPYC), summing to 15 min.", "BoltzTraP2, band interpolation and Boltzmann transport, 4 runs (18 atoms, 22 bands): from 4 s (65 irreducible k-points) to 8 s (1,131 irreducible k-points) on 4 vCPUs (Intel Xeon), summing to 23 s.", "Together these used 4.1 vCPU-hours."]}}